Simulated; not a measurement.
{"formula": "SnS", "space_group": "P2_12_12_1", "property": "Mössbauer parameters", "of": {"nucleus": "119Sn"}, "method": {"name": "r²SCAN+rVV10", "program": "dft", "known_error": "In our tests its isomer shifts missed 27 measured ones by 0.12 mm/s on average, and its splittings were typically a quarter off, and too large for tin(II)."}, "notes": ["The parameters are for atoms at rest. Velocities are for the γ ray of 23.87 keV. The splitting has the sign of eQVzz, for the excited level's tabulated quadrupole moment Q of −132 mb (Stone, IAEA, INDC(NDS)-0833, 2021). A site's number counts its element's sites in the structure's order.", "The isomer shift is against CaSnO₃ or SnO₂, from the density at the nucleus by a straight line that is fitted to the measured shifts of 27 sites. How well it ranks similar crystals hasn't been tested.", "Spin–orbit coupling is left out, which can move the gradients at and beside Sn. In our tests it moved some heavy elements' by next to nothing, and Bi's in Bi₂Se₃ by over half.", "The remaining notes are on the crystal's structure and ground state.", "The gap in r²SCAN+rVV10 is typically 20 to 30% too narrow, by our tests."], "values": {"sites": {"Sn1": {"isomer_shift_mm_per_s": 3.31, "quadrupole_splitting_mm_per_s": 1.24, "Vzz_1e21_V_per_m2": -14.6, "asymmetry": 0.34, "Vzz_axis": "at 39° to its shortest bond (to S)"}, "Sn2": {"isomer_shift_mm_per_s": 3.22, "quadrupole_splitting_mm_per_s": 1.26, "Vzz_1e21_V_per_m2": -15.1, "asymmetry": 0.2, "Vzz_axis": "at 47° to its shortest bond (to S)"}}, "mean_isomer_shift_mm_per_s": 3.27}, "structure": {"cell": {"a": 5.95, "b": 6.033, "c": 11.292}, "sites": [["Sn", "4a", 0.2139, 0.0031, 0.0282], ["Sn", "4a", 0.2376, 0.4336, 0.7246], ["S", "4a", 0.146, 0.405, 0.9539], ["S", "4a", 0.163, 0.1452, 0.2512]], "relaxed_in": "r²SCAN+rVV10", "starting_structure": "a calculated one from the Alexandria database"}, "ground_state": {"method": "r²SCAN+rVV10", "program": "dft", "energy_above_hull_meV_per_atom": 24, "magnetic_order": "none"}, "notes_on_the_results": {"notes": ["By Löwdin's projections, Sn1's valence shell holds 1.79 s and 1.77 p electrons, of which the p orbital along the axis of Vzz holds 0.70 electrons, and the two across it 0.53 each on average; Sn2's valence shell holds 1.76 s and 1.80 p electrons, of which the p orbital along the axis of Vzz holds 0.73 electrons, and the two across it 0.54 each on average. These counts move charge from anions to cations, so they compare only between sites with like neighbours, and to about 0.03 electron. In our tests an imbalance of under 0.2 electron followed the gradient poorly. In a few test crystals an s electron was worth about +3.6 mm/s of shift, and a p electron −0.4.", "The remaining notes are on the crystal's structure and ground state.", "The crystal lies 24 meV per atom above another structure of this formula, a measured one (COD 8104281) in space group Pnma."]}, "run_times": {"this_property": ["r²SCAN+rVV10 single point with electric field gradients (16 atoms, 100 k-points): 15 s on 16 vCPUs (AMD EPYC).", "r²SCAN+rVV10 single point (16 atoms, 100 k-points): 19 s on 16 vCPUs (AMD EPYC).", "Together these used 9.1 vCPU-minutes."]}}